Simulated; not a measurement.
{"material": "MgPSe₃ on InSe", "family": "stacked monolayers of unlike semiconductors", "design": {"first": "InSe", "second": "MgPSe3"}, "what": "The band offsets of one monolayer on another. The barrier for an electron is the second sheet's conduction edge less the first's, and for a hole the first's valence edge less the second's. Where a sheet's two faces are of different elements, the one named last faces the other sheet. A polar sheet's free structure may be given either way up. No sheet's stability was tested. Structures are Cartesian, in Å.", "method": "Each free sheet is relaxed in r²SCAN+rVV10 within its structure type, after a rough relaxation in PBEsol. Its band edges against the vacuum are HSE06's, with r²SCAN's shift by spin–orbit coupling. A slightly strained common cell, relaxed in r²SCAN+rVV10, adds the dipole that joining makes. It stands for a twisted or incommensurate stack, on which the spacing and binding depend. The sheets' mixing of states and screening of each other are left out, as are excitons, and an alloy is one ordered cell. All is in VASP, without spin polarisation.", "check_against_measurements": {"summary": "No barrier for electrons was scored against a measurement in this family. Five between dichalcogenides of Mo, W or Pt were missed by 0.07 eV on average (Baranowski 2017, Li 2021, Catanzaro 2023, Zhao 2024, Zhang 2025). The one that was found for another sheet, from MoS₂ into BN, is converted from two measurements for holes that disagree (Xing 2020, Huberich 2026), and the calculation is 1.3 eV under their mean. The barrier for holes failed its check, mostly through doubtful measurements that it missed by up to 2.8 eV, as from WSe₂ into SnS₂ (Zribi 2019). It was 0.4 to 0.5 eV too small into BN from three dichalcogenides (Ulstrup 2019, Sushko 2020, Magorrian 2022), and 0.4 too large from MoSe₂ into PbI₂ (Xiao 2020). From WS₂ into GaS it is 0.97 eV, against 0.58 for stoichiometric GaS and 0.92 for a sulphur-poor film (Lu 2021). The least change below is a guess from those misses. No binding energy was checked.", "properties": {"barrier for electrons": {"bar": "unchecked", "least_change_taken_as_resolved": "0.6 eV"}}, "failed": {"barrier for holes": "an error in a change of 1.12 eV, against a bar of 0.35 and 1.07 for predicting no change, mostly through three doubtful measurements among nine"}}, "caution": "Some of these results are doubtful; see the notes after them.", "first": {"name": "InSe", "formula": "InSe", "structure_type": "like GaSe, with pairs of bonded cations", "edges_against_the_facing_vacuum_eV": {"r2SCAN": {"valence": -6.247, "conduction": -4.191}, "HSE06": {"valence": -6.51, "conduction": -4.098}, "HSE06_with_spin_orbit_shift": {"valence": -6.481, "conduction": -4.092}}, "edges_in_this_cell's_zone": ["0.26 Å⁻¹ from Γ", "Γ"], "gap_eV": 2.388, "least_direct_gap_eV": 2.426, "vacuum_rise_from_far_to_facing_side_eV": 0.0, "before_relaxing": {"symbols": ["Se", "In", "In", "Se"], "cell": [[4.0348, 0.0, 0.0], [-2.0174, 3.494239, 0.0], [0.0, 0.0, 19.238218]], "positions": [[0.0, 2.329493, 7.0], [0.0, 0.0, 8.199109], [0.0, 0.0, 11.039109], [0.0, 2.329493, 12.238218]]}, "relaxed": {"symbols": ["Se", "In", "In", "Se"], "cell": [[4.011502, 0.0, 0.0], [-2.005751, 3.474063, 0.0], [0.0, 0.0, 19.338105]], "positions": [[-0.0, 2.316042, 7.0], [-0.0, 0.0, 8.276036], [-0.0, 0.0, 11.062069], [-0.0, 2.316042, 12.338105]]}}, "second": {"name": "MgPSe3", "formula": "MgPSe3", "structure_type": "a honeycomb of cations around pairs of P, like FePS₃", "edges_against_the_facing_vacuum_eV": {"r2SCAN": {"valence": -6.243, "conduction": -3.747}, "HSE06": {"valence": -6.587, "conduction": -3.539}, "HSE06_with_spin_orbit_shift": {"valence": -6.573, "conduction": -3.535}}, "edges_in_this_cell's_zone": ["K", "K"], "gap_eV": 3.039, "least_direct_gap_eV": 3.039, "vacuum_rise_from_far_to_facing_side_eV": -0.0, "before_relaxing": {"symbols": ["Mg", "Mg", "Se", "Se", "Se", "Se", "Se", "Se", "P", "P"], "cell": [[6.404, 0.0, 0.0], [-3.202, 5.546027, 0.0], [0.0, 0.0, 17.430287]], "positions": [[0.0, 0.0, 8.74005], [3.202, 1.848676, 8.690238], [1.034246, 1.860877, 7.0], [-1.07331, 1.883431, 10.430287], [-2.107556, 3.719905, 7.0], [-1.034246, 5.533825, 10.430287], [1.07331, 5.511272, 7.0], [2.107556, 3.674797, 10.430287], [0.0, 3.697351, 7.608513], [0.0, 3.697351, 9.821775]]}, "relaxed": {"symbols": ["Mg", "Mg", "Se", "Se", "Se", "Se", "Se", "Se", "P", "P"], "cell": [[6.390194, -0.0, 0.0], [-3.195097, 5.53407, 0.0], [0.0, 0.0, 17.432024]], "positions": [[0.0, 0.0, 8.762135], [3.195097, 1.84469, 8.66989], [1.029954, 1.853547, 7.0], [5.315292, 1.879497, 10.432025], [-2.104855, 3.715331, 7.0], [2.165143, -0.008857, 10.432025], [1.074901, 5.499263, 7.0], [2.104855, 3.663429, 10.432025], [0.0, 3.68938, 7.608555], [0.0, 3.68938, 9.82347]]}}, "alignment": "type I, with both carriers lowest in InSe", "barriers_from_first_into_second_eV": {"electron": 0.508, "hole": 0.143}, "stack": {"principal_strains": [[-0.0164, -0.0164], [0.0173, 0.0173]], "spacing_A": 3.521, "rigid_binding_meV_per_A2": 11.54, "rise_of_second_sheet_by_the_dipole_eV": -0.05, "before_relaxing": {"symbols": ["Se", "In", "In", "Se", "Se", "In", "In", "Se", "Se", "In", "In", "Se", "Se", "In", "In", "Se", "Se", "In", "In", "Se", "Se", "In", "In", "Se", "Se", "In", "In", "Se", "Se", "In", "In", "Se", "Se", "In", "In", "Se", "Se", "In", "In", "Se", "Se", "In", "In", "Se", "Se", "In", "In", "Se", "Se", "In", "In", "Se", "Se", "In", "In", "Se", "Se", "In", "In", "Se", "Se", "In", "In", "Se", "Se", "In", "In", "Se", "Se", "In", "In", "Se", "Se", "In", "In", "Se", "Mg", "Mg", "Se", "Se", "Se", "Se", "Se", "Se", "P", "P", "Mg", "Mg", "Se", "Se", "Se", "Se", "Se", "Se", "P", "P", "Mg", "Mg", "Se", "Se", "Se", "Se", "Se", "Se", "P", "P", "Mg", "Mg", "Se", "Se", "Se", "Se", "Se", "Se", "P", "P", "Mg", "Mg", "Se", "Se", "Se", "Se", "Se", "Se", "P", "P", "Mg", "Mg", "Se", "Se", "Se", "Se", "Se", "Se", "P", "P", "Mg", "Mg", "Se", "Se", "Se", "Se", "Se", "Se", "P", "P"], "cell": [[17.198734, 0.0, 0.0], [-8.599367, 14.89454, 0.0], [0.0, 0.0, 26.04613]], "positions": [[11.314957, 1.306539, 7.0], [13.577948, 1.567846, 8.276036], [13.577948, 1.567846, 11.062069], [11.314957, 1.306539, 12.338105], [10.862358, 5.226154, 7.0], [13.12535, 5.487462, 8.276036], [13.12535, 5.487462, 11.062069], [10.862358, 5.226154, 12.338105], [7.69417, 2.874385, 7.0], [9.957162, 3.135693, 8.276036], [9.957162, 3.135693, 11.062069], [7.69417, 2.874385, 12.338105], [4.525983, 0.522615, 7.0], [6.788974, 0.783923, 8.276036], [6.788974, 0.783923, 11.062069], [4.525983, 0.522615, 12.338105], [7.241572, 6.794001, 7.0], [9.504564, 7.055309, 8.276036], [9.504564, 7.055309, 11.062069], [7.241572, 6.794001, 12.338105], [4.073384, 4.442231, 7.0], [6.336376, 4.703539, 8.276036], [6.336376, 4.703539, 11.062069], [4.073384, 4.442231, 12.338105], [0.905197, 2.090462, 7.0], [3.168188, 2.35177, 8.276036], [3.168188, 2.35177, 11.062069], [0.905197, 2.090462, 12.338105], [6.336376, 14.633232, 7.0], [0.0, 0.0, 8.276036], [0.0, 0.0, 11.062069], [6.336376, 14.633232, 12.338105], [6.788974, 10.713617, 7.0], [9.051965, 10.974924, 8.276036], [9.051965, 10.974924, 11.062069], [6.788974, 10.713617, 12.338105], [3.620786, 8.361847, 7.0], [5.883777, 8.623155, 8.276036], [5.883777, 8.623155, 11.062069], [3.620786, 8.361847, 12.338105], [0.452598, 6.010078, 7.0], [2.71559, 6.271385, 8.276036], [2.71559, 6.271385, 11.062069], [0.452598, 6.010078, 12.338105], [14.483144, 3.658308, 7.0], [-0.452598, 3.919616, 8.276036], [-0.452598, 3.919616, 11.062069], [14.483144, 3.658308, 12.338105], [3.168188, 12.281463, 7.0], [5.431179, 12.542771, 8.276036], [5.431179, 12.542771, 11.062069], [3.168188, 12.281463, 12.338105], [0.0, 9.929693, 7.0], [2.262991, 10.191001, 8.276036], [2.262991, 10.191001, 11.062069], [0.0, 9.929693, 12.338105], [-3.168188, 7.577924, 7.0], [-0.905197, 7.839232, 8.276036], [-0.905197, 7.839232, 11.062069], [-3.168188, 7.577924, 12.338105], [-0.452598, 13.849309, 7.0], [1.810393, 14.110617, 8.276036], [1.810393, 14.110617, 11.062069], [-0.452598, 13.849309, 12.338105], [-3.620786, 11.49754, 7.0], [-1.357795, 11.758848, 8.276036], [-1.357795, 11.758848, 11.062069], [-3.620786, 11.49754, 12.338105], [10.40976, 9.14577, 7.0], [-4.525983, 9.407078, 8.276036], [-4.525983, 9.407078, 11.062069], [10.40976, 9.14577, 12.338105], [-7.241572, 13.065386, 7.0], [-4.978581, 13.326694, 8.276036], [-4.978581, 13.326694, 11.062069], [-7.241572, 13.065386, 12.338105], [11.366329, 2.297791, 17.283995], [8.909367, 5.134847, 17.37624], [9.316757, 2.970312, 19.04613], [8.467001, 7.246088, 15.614105], [-0.539757, 14.37547, 19.04613], [10.958939, 4.462327, 15.614105], [5.66629, 2.314341, 19.04613], [7.302162, 3.696125, 15.614105], [7.680886, 1.588528, 18.437575], [7.680886, 1.588528, 16.22266], [10.137848, 8.681166, 17.283995], [7.680886, 11.518221, 17.37624], [8.088276, 9.353686, 19.04613], [7.23852, 13.629462, 15.614105], [6.831129, 5.864304, 19.04613], [9.730458, 10.845701, 15.614105], [4.437809, 8.697715, 19.04613], [6.073681, 10.0795, 15.614105], [6.452405, 7.971902, 18.437575], [6.452405, 7.971902, 16.22266], [5.223924, 4.425583, 17.283995], [2.766962, 7.262638, 17.37624], [3.174352, 5.098103, 19.04613], [2.324596, 9.373879, 15.614105], [1.917205, 1.608721, 19.04613], [4.816534, 6.590118, 15.614105], [-0.476115, 4.442133, 19.04613], [1.159757, 5.823917, 15.614105], [1.538481, 3.716319, 18.437575], [1.538481, 3.716319, 16.22266], [0.31, 0.17, 17.283995], [15.051772, 3.007055, 17.37624], [15.459162, 0.84252, 19.04613], [14.609406, 5.118296, 15.614105], [5.602648, 12.247679, 19.04613], [-0.09739, 2.334535, 15.614105], [11.808695, 0.18655, 19.04613], [13.444567, 1.568334, 15.614105], [5.223924, 14.355276, 18.437575], [5.223924, 14.355276, 16.22266], [3.995443, 10.808957, 17.283995], [1.538481, 13.646013, 17.37624], [1.945871, 11.481477, 19.04613], [9.695482, 0.862713, 15.614105], [0.688724, 7.992096, 19.04613], [3.588053, 12.973492, 15.614105], [-1.704596, 10.825507, 19.04613], [-0.068724, 12.207291, 15.614105], [0.31, 10.099693, 18.437575], [0.31, 10.099693, 16.22266], [-0.918481, 6.553374, 17.283995], [-3.375443, 9.39043, 17.37624], [-2.968053, 7.225895, 19.04613], [-3.817809, 11.50167, 15.614105], [12.973534, 3.736513, 19.04613], [-1.325871, 8.717909, 15.614105], [10.580214, 6.569924, 19.04613], [12.216086, 7.951708, 15.614105], [12.59481, 5.844111, 18.437575], [12.59481, 5.844111, 16.22266], [-2.146962, 12.936749, 17.283995], [3.995443, 0.879264, 17.37624], [-4.196534, 13.609269, 19.04613], [3.553077, 2.990505, 15.614105], [11.745053, 10.119887, 19.04613], [6.045015, 0.206744, 15.614105], [9.351733, 12.953298, 19.04613], [-6.211129, 14.335083, 15.614105], [-5.832405, 12.227485, 18.437575], [-5.832405, 12.227485, 16.22266]]}, "relaxed": {"symbols": ["Se", "In", "In", "Se", "Se", "In", "In", "Se", "Se", "In", "In", "Se", "Se", "In", "In", "Se", "Se", "In", "In", "Se", "Se", "In", "In", "Se", "Se", "In", "In", "Se", "Se", "In", "In", "Se", "Se", "In", "In", "Se", "Se", "In", "In", "Se", "Se", "In", "In", "Se", "Se", "In", "In", "Se", "Se", "In", "In", "Se", "Se", "In", "In", "Se", "Se", "In", "In", "Se", "Se", "In", "In", "Se", "Se", "In", "In", "Se", "Se", "In", "In", "Se", "Se", "In", "In", "Se", "Mg", "Mg", "Se", "Se", "Se", "Se", "Se", "Se", "P", "P", "Mg", "Mg", "Se", "Se", "Se", "Se", "Se", "Se", "P", "P", "Mg", "Mg", "Se", "Se", "Se", "Se", "Se", "Se", "P", "P", "Mg", "Mg", "Se", "Se", "Se", "Se", "Se", "Se", "P", "P", "Mg", "Mg", "Se", "Se", "Se", "Se", "Se", "Se", "P", "P", "Mg", "Mg", "Se", "Se", "Se", "Se", "Se", "Se", "P", "P", "Mg", "Mg", "Se", "Se", "Se", "Se", "Se", "Se", "P", "P"], "cell": [[17.198734, 0.0, 0.0], [-8.599367, 14.89454, 0.0], [0.0, 0.0, 26.338137]], "positions": [[11.316179, 1.306248, 7.004141], [13.578999, 1.570587, 8.316119], [13.574866, 1.570253, 11.094985], [11.320581, 1.308021, 12.42127], [10.86466, 5.228479, 7.008188], [13.130062, 5.489775, 8.319641], [13.134512, 5.49, 11.102966], [10.860555, 5.235275, 12.394572], [7.694821, 2.871209, 7.006878], [9.958908, 3.136522, 8.315598], [9.961689, 3.130555, 11.095935], [7.697254, 2.8649, 12.398326], [4.526597, 0.520923, 7.003133], [6.787945, 0.778593, 8.318653], [6.785915, 0.774199, 11.099701], [4.521916, 0.523486, 12.418159], [7.238667, 6.794567, 7.004823], [9.500635, 7.056854, 8.315735], [9.500463, 7.063741, 11.095553], [7.236382, 6.791814, 12.410477], [4.074047, 4.442266, 7.005131], [6.338581, 4.701647, 8.316798], [6.333731, 4.703871, 11.097932], [4.074632, 4.444775, 12.418098], [0.907072, 2.088961, 7.00652], [3.172129, 2.350059, 8.316352], [3.176046, 2.353587, 11.09587], [0.916306, 2.090009, 12.403212], [6.336994, 14.634921, 7.00413], [8.599015, 14.893657, 8.317579], [8.59929, 14.891851, 11.102736], [6.328608, 14.639976, 12.411289], [6.787929, 10.714169, 7.007052], [9.051744, 10.974371, 8.316459], [9.058619, 10.97296, 11.096053], [6.795977, 10.721514, 12.401095], [3.620895, 8.360279, 7.003573], [5.881147, 8.624459, 8.319389], [5.879583, 8.624504, 11.102298], [3.622263, 8.36245, 12.42286], [0.452693, 6.010327, 7.009428], [2.719228, 6.272006, 8.319102], [2.721214, 6.274098, 11.102246], [0.444354, 6.013765, 12.394424], [14.484107, 3.660006, 7.004169], [-0.451122, 3.917425, 8.316271], [-0.45439, 3.914927, 11.095364], [14.483827, 3.650574, 12.415783], [3.16693, 12.281714, 7.008589], [5.430322, 12.546242, 8.316319], [5.431109, 12.547239, 11.095026], [3.162814, 12.272096, 12.397937], [0.000668, 9.929865, 7.0], [2.260809, 10.188414, 8.315572], [2.262021, 10.181529, 11.094941], [0.003441, 9.931242, 12.41547], [-3.168396, 7.578897, 7.003184], [-0.90545, 7.843523, 8.31586], [-0.911116, 7.846788, 11.096125], [-3.163655, 7.578413, 12.425064], [-0.450039, 13.849975, 7.003282], [1.809008, 14.114452, 8.320397], [1.80599, 14.115807, 11.104842], [-0.453063, 13.852242, 12.425295], [-3.620889, 11.497335, 7.012002], [-1.352918, 11.75815, 8.315446], [-1.34486, 11.763292, 11.095247], [-3.615702, 11.496537, 12.381702], [10.409255, 9.145964, 7.002678], [-4.528559, 9.401746, 8.317964], [-4.529004, 9.394267, 11.099647], [10.408809, 9.144542, 12.42239], [-7.243235, 13.065381, 7.003412], [-4.982701, 13.327799, 8.316809], [-4.986037, 13.332533, 11.096984], [-7.245042, 13.059465, 12.41881], [11.369767, 2.314181, 17.605172], [8.887836, 5.132375, 17.693144], [9.293827, 2.954313, 19.338113], [8.460804, 7.26467, 15.945205], [-0.536558, 14.399903, 19.325948], [10.979055, 4.461615, 15.953515], [5.687717, 2.297669, 19.334402], [7.292446, 3.685173, 15.953173], [7.681744, 1.587632, 18.730363], [7.681432, 1.591313, 16.518348], [10.170857, 8.686386, 17.60314], [7.690652, 11.502458, 17.69217], [8.070515, 9.332299, 19.333844], [7.227444, 13.623186, 15.939645], [6.816981, 5.888744, 19.336643], [9.750466, 10.861715, 15.923597], [4.462151, 8.694311, 19.331601], [6.066428, 10.052506, 15.942034], [6.450713, 7.970223, 18.729764], [6.452981, 7.967322, 16.517954], [5.208991, 4.388841, 17.604527], [2.771889, 7.280174, 17.691738], [3.156068, 5.081438, 19.331583], [2.302443, 9.385064, 15.914795], [1.912967, 1.631795, 19.332227], [4.838016, 6.598419, 15.921993], [-0.455519, 4.427707, 19.331195], [1.177594, 5.801781, 15.946332], [1.538782, 3.714247, 18.736946], [1.536062, 3.71347, 16.526688], [0.288671, 0.166186, 17.603764], [15.048822, 3.007249, 17.654562], [15.432956, 0.835331, 19.333494], [-2.607794, 5.138897, 15.923249], [5.595773, 12.273192, 19.33113], [-0.093968, 2.353182, 15.943911], [11.832873, 0.179009, 19.326823], [13.450396, 1.54233, 15.913871], [5.226575, 14.35624, 18.732185], [5.234153, 14.357252, 16.5205], [3.967318, 10.834669, 17.602273], [1.557344, 13.646916, 17.679401], [1.923538, 11.468633, 19.331897], [9.674306, 0.882448, 15.919089], [0.688596, 8.020053, 19.333087], [3.61284, 12.995785, 15.92953], [-1.679844, 10.811673, 19.326526], [-0.063266, 12.183323, 15.917319], [0.310513, 10.099477, 18.724449], [0.309714, 10.098278, 16.511015], [-0.908136, 6.539166, 17.603055], [-3.386939, 9.372392, 17.678383], [-2.987808, 7.212971, 19.331194], [-3.83962, 11.510256, 15.958147], [12.98218, 3.764171, 19.331307], [-1.307217, 8.722655, 15.926226], [10.606068, 6.560149, 19.333738], [12.210194, 7.924121, 15.915648], [12.596262, 5.846075, 18.733715], [12.59434, 5.84301, 16.521071], [-2.148592, 12.936739, 17.60495], [3.98477, 0.890557, 17.674646], [-4.218709, 13.598606, 19.329629], [3.520463, 2.983001, 15.920474], [-5.454544, 10.147844, 19.33414], [6.067009, 0.224091, 15.922182], [9.373203, 12.941587, 19.338137], [-6.206738, 14.321577, 15.930944], [-5.834731, 12.232418, 18.732544], [-5.837104, 12.23412, 16.521469]]}}, "notes_on_the_results": {"warnings": ["One barrier is too near zero for this method to settle the type of alignment."]}, "run_times": ["r²SCAN+rVV10 relaxation of a free sheet in VASP, on 8×8 k-points (4 atoms): 367 s on 16 vCPUs (AMD EPYC).", "r²SCAN and HSE06 bands of a free sheet in VASP, on 12×12 k-points (4 atoms): 353 s on 16 vCPUs (AMD EPYC).", "r²SCAN bands of a free sheet with spin–orbit coupling in VASP, on 24×24 k-points (4 atoms): 667 s on 16 vCPUs (AMD EPYC).", "r²SCAN+rVV10 relaxation of a free sheet in VASP, on 5×5 k-points (10 atoms): 981 s on 16 vCPUs (AMD EPYC).", "r²SCAN and HSE06 bands of a free sheet in VASP, on 6×6 k-points (10 atoms): 376 s on 60 vCPUs (AMD EPYC).", "r²SCAN bands of a free sheet with spin–orbit coupling in VASP, on 6×6 k-points (10 atoms): 113 s on 60 vCPUs (AMD EPYC).", "r²SCAN+rVV10 search for the stack's spacing in VASP, on 2×2 k-points (146 atoms): 7,683 s on 60 vCPUs (AMD EPYC).", "r²SCAN+rVV10 relaxation of the stack in VASP, on 2×2 k-points, 3 runs (146 atoms): 4,556 to 7,642 s each on 60 vCPUs (Intel Xeon).", "r²SCAN+rVV10 energy and dipole of the stack in VASP, on 2×2 k-points (146 atoms): 3,655 s on 60 vCPUs (Intel Xeon).", "r²SCAN+rVV10 energy and dipole of the stack's lower sheet in VASP, on 2×2 k-points (76 atoms): 2,000 s on 60 vCPUs (Intel Xeon).", "r²SCAN+rVV10 energy and dipole of the stack's upper sheet in VASP, on 2×2 k-points (70 atoms): 3,819 s on 60 vCPUs (AMD EPYC)."]}